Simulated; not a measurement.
{"formula": "NbV2Pt9", "space_group": "P4/mmm", "property": "Bader charges", "method": {"name": "r²SCAN, with Bader's analysis of the density", "program": "our DFT code", "known_error": "In our tests on over 100 crystals, our DFT code's and VASP's mean charges of an element differed by 0.01 e in the median, and by about 0.3 e at most, in perchlorates, where our DFT code's match a calculation with all the electrons."}, "notes": ["Sites are numbered by element in the order of the structure's list, and are given only where an element's atoms differ by 0.05 e or more.", "A Bader charge is not an oxidation state: in a salt it's usually smaller, and in an alloy it also counts how the atoms share the space.", "Our own script averages the atoms' charges, and gives any maximum of the density on a bond between two like atoms of a non-metal or metalloid to those atoms.", "Electrons between the atoms, as in an electride, count as an atom's unless the density has a maximum there.", "The values leave out spin–orbit coupling.", "The remaining notes are on the crystal's structure and ground state.", "r²SCAN can give a metal moments that are too large, or that the real one lacks, and can choose the wrong order."], "structure": {"cell": {"a": 3.934, "c": 11.766}, "sites": [["Nb", "1a", 0, 0, 0], ["V", "2g", 0, 0, 0.339], ["Pt", "1c", 0.5, 0.5, 0], ["Pt", "2e", 0, 0.5, 0.5], ["Pt", "2h", 0.5, 0.5, 0.3338], ["Pt", "4i", 0, 0.5, 0.1667]], "relaxed_in": "r²SCAN", "starting_structure": "a calculated one from the Alexandria database"}, "values": {"mean_charges_e": {"Nb": 1.73, "V": 1.39, "Pt": -0.5}, "charges_of_unlike_sites_e": {"Pt1": -0.54, "Pt2": -0.49, "Pt3": -0.48, "Pt4": -0.51}, "mean_basin_volumes_Å3": {"Nb": 11.4, "V": 9.4, "Pt": 16.9}}, "ground_state": {"method": "r²SCAN", "program": "our DFT code", "energy_above_hull_meV_per_atom": 20, "magnetic_order": "ferromagnetic"}, "run_times": {"this_property": ["Our DFT code, r²SCAN single point with Bader charges (12 atoms, 648 k-points, spin-polarised): 35 s on 16 vCPUs (AMD EPYC)."]}}